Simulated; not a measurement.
{"formula": "Ti2Ga3Al", "space_group": "Cmmm", "property": "optical response and colour of a metal", "method": {"name": "r²SCAN", "program": "dft", "known_error": "In our tests on 21 metals, its reflectance near 633 nm missed the measured one by 4 percentage points in the median, but by 19 to 28 in copper, TiN and AuAl₂, and in an earlier test by 38 in VN."}, "notes": ["The spectrum is that of independent particles, without local fields or spin–orbit coupling. The free electrons' damping isn't calculated, but taken as 0.1 eV. The transitions between bands are smeared by 0.1 eV, and their lifetimes, which would smooth peaks and dips, are left out.", "A reflectance is a flat surface's at normal incidence, and the colour is that of its mirror reflection in daylight. They and ε are means over polarisations. The film is free-standing and has that mean ε, and the sunlight is AM1.5G. The sphere is far smaller than the wavelength, and a value for a range is a mean over photon energy. The dip is the lowest clear local minimum from 390 to 750 nm, and its place is only rough.", "The lowest plasmon is taken as the first energy at which ε₁ rises through zero with an ε₂ under 2, or under 5 if that zero is sharp. The strongest peak of energy loss can lie far higher. Over 8 eV ε₁ often grazes zero, so the plasmon can be many eV wide, and another zero could have counted. Its energy hasn't been tested against measurement."], "values": {"unscreened_plasma_energy_of_free_electrons_eV": 3.8, "least_unscreened_plasma_energy_over_polarisations_eV": 3.17, "polarisation_of_plasmon_and_onset": "along a", "lowest_plasmon_eV": 15.91, "interband_onset_eV": null, "reflectance_percent": {"450 nm": 50, "550 nm": 54, "633 nm": 52, "650 nm": 52}, "permittivity_at_633_nm": {"ε1": 7.4, "ε2": 22}, "dip_in_reflectance": {"wavelength_nm": 710, "reflectance_percent": 50}, "interband_ε2": {"0.5 eV": 50, "0.75 eV": 42, "1 eV": 33, "1.25 eV": 26, "1.5 eV": 22, "2 eV": 22, "3 eV": 16, "5 eV": 17}, "colour_CIELAB": {"L*": 78, "a*": -3, "b*": 3, "C*": 4}, "sunlight_absorbed_by_an_opaque_piece_percent": 45, "daylight_through_a_10_nm_film_percent": 19, "width_of_hyperbolic_range_eV": 0.0, "absorption_of_a_small_sphere_in_water_um2_per_um3": {"400 to 700 nm": 12, "700 to 1350 nm": 5.3}, "mean_interband_ε2_from_800_to_2500_nm": 33}, "structure": {"cell": {"a": 3.826, "b": 12.141, "c": 3.978}, "sites": [["Ti", "4i", 0, 0.3456, 0], ["Ga", "2a", 0, 0, 0], ["Ga", "4j", 0, 0.1746, 0.5], ["Al", "2c", 0.5, 0, 0.5]], "relaxed_in": "r²SCAN", "starting_structure": "a calculated one from the Alexandria database"}, "ground_state": {"method": "r²SCAN", "program": "dft", "energy_above_hull_meV_per_atom": 5, "magnetic_order": "none"}, "notes_on_the_results": {"notes": ["The free electrons' plasma energy is 3.80 eV (4.3 along a, 3.9 along b and 3.2 along c). The plasmon is given for light polarised along a, where the crystal conducts best. That polarisation's ε₁ first rises through zero at 1.20 eV, but with an ε₂ of 27 that is too damped to count as a plasmon. The lowest zero that is sharp, or has little loss, is the plasmon at 15.91 eV.", "Up to 8 eV, the mean ε₂ of the transitions between bands has a local peak of 17 at 5.0 eV. For light polarised along a, the ε₂ of the transitions between bands is already over 1 at 0.3 eV, the lowest energy that is looked at, so no onset is given. A clear window, in which it stays under 1 just above the plasmon, is looked for only where the plasmon lies under 5 eV.", "At 633 nm, depending on the polarisation, it reflects 54% along a, 54% along b and 48% along c, a contrast of 6 points.", "The absorption of a small sphere of it in water has no strong, clear peak between 0.5 and 5 eV, but rises to 32 μm² per μm³ by 5 eV. The sphere's plasmon needs ε₁ near −3.5 and a small ε₂.", "From 0.58 eV to 1.19 eV, ε₁ is negative for one polarisation and positive for another, and that is the widest of several such stretches. But to count as hyperbolic it has to be larger in size than ε₂ in both, and no such range is 0.05 eV wide. Within that stretch it comes nearest at 0.80 eV, where ε is −9.5 + 43i along a, −6.9 + 48i along b and 6.8 + 41i along c."]}, "run_times": {"this_property": ["r²SCAN single point with independent-particle optics (6 atoms, 672 k-points, 336-point k-mesh for the optics, 73 bands, k·p interpolation between the k-points): 38 s on 4 vCPUs (AMD EPYC)."]}}